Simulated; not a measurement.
{"formula": "Rb2Cd2O3", "space_group": "P2_1/c", "property": "electric field gradients and quadrupole couplings", "method": {"name": "r²SCAN", "program": "dft", "known_error": "In our tests on 74 crystals, 83 quadrupole couplings of various elements lay typically 10% from the measured ones, and within 25% four times in five, though small ones can be far off."}, "notes": ["The gradients are for atoms at rest. Vzz is the tensor's principal value of largest size. A coupling is the size of eQVzz/h, for the isotope's tabulated quadrupole moment Q (Stone, IAEA, INDC(NDS)-0833, 2021). A site's number counts its element's sites in the structure's order.", "The remaining notes are on the crystal's structure and ground state.", "The gap of an oxide of Zn, Cd, In or tetravalent Sn in r²SCAN is often half the real one."], "structure": {"cell": {"a": 6.469, "b": 6.806, "c": 6.854, "beta": 115.72}, "sites": [["Rb", "4e", 0.1828, 0.1434, 0.4255], ["Cd", "4e", 0.3325, 0.6208, 0.5715], ["O", "2a", 0, 0, 0], ["O", "4e", 0.404, 0.6223, 0.2818]], "relaxed_in": "r²SCAN", "starting_structure": "a calculated one from the Materials Project"}, "values": {"sites": {"Rb": {"Vzz_1e21_V_per_m2": 8.28, "asymmetry": 0.5, "Vzz_axis": "at 80° to its shortest bond (to O)", "isotope": "87Rb", "quadrupole_coupling_size_MHz": 26.7, "highest_NQR_line_MHz": 13.9}, "Cd": {"Vzz_1e21_V_per_m2": 9.27, "asymmetry": 0.12}, "O1": {"Vzz_1e21_V_per_m2": 10.8, "asymmetry": 0.04, "isotope": "17O", "quadrupole_coupling_size_MHz": 6.66, "highest_NQR_line_MHz": 2.0}, "O2": {"Vzz_1e21_V_per_m2": -6.98, "asymmetry": 0.64, "isotope": "17O", "quadrupole_coupling_size_MHz": 4.32, "highest_NQR_line_MHz": 1.21}}}, "ground_state": {"method": "r²SCAN", "program": "dft", "energy_above_hull_meV_per_atom": 0, "magnetic_order": "none"}, "run_times": {"this_property": ["r²SCAN single point with electric field gradients (14 atoms, 144 k-points): 38 s on 4 vCPUs (Intel Xeon)."]}}